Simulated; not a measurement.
{"formula": "Y4ZrSb5", "space_group": "I4/mmm", "property": "relaxed structure and formation energy", "method": {"name": "r²SCAN+rVV10", "program": "dft"}, "notes": ["A learned potential took the relaxation's first steps, and DFT finished it. No distortion of lower symmetry was looked for, except any that an order of spins or orbitals brings, so the crystal may be unstable against one.", "The values with spin–orbit coupling rest on a further run, with no atom moved. All the others leave it out.", "The hull is built from a list of measured and predicted phases of these elements, in the same method. Most of those were relaxed by a learned potential and then loosely by DFT, which in a few left the potential's cell as it was.", "In our tests the cohesive energies of 22 transition metals missed by 0.4 eV per atom on average, and a compound carries its elements' errors in proportion.", "The states at the Fermi level are averaged over about 0.1 eV.", "A label such as Y1 counts that element's sites, in the structure's order.", "The formation energy is relative to hcp Y (ferromagnetic in r²SCAN+rVV10, unlike the real metal; the moments lower that metal by about 40 meV per Y atom), ω-Zr (lower in r²SCAN+rVV10 than its usual form) and rhombohedral Sb.", "Our list of phases has no other structure of this formula, so none was compared."], "values": {"formation_energy_eV_per_atom": -1.251, "energy_above_hull_meV_per_atom": 40, "cohesive_energy_eV_per_atom": 4.98, "band_gap_eV": 0.0, "states_at_fermi_level_per_eV_per_atom": 0.25, "unenhanced_sommerfeld_coefficient_mJ_per_K2_per_mol_of_atoms": 0.59, "density_g_per_cm3": 6.17, "volume_Å3_per_atom": 28.39, "magnetic_order": "none", "formation_energy_with_spin_orbit_eV_per_atom": -1.253, "band_gap_with_spin_orbit_eV": 0.0, "states_at_fermi_level_with_spin_orbit_per_eV_per_atom": 0.26, "dimensions_of_bonding": 3, "is_polar": false, "nearest_neighbours_Å": {"Zr–Sb": 2.95, "Y–Sb": 3.03}, "neighbours": {"Y1": "6 Sb (4 at 3.05, 1 at 3.10 and 1 at 3.11 Å) [octahedron]", "Y2": "6 Sb (1 at 3.03, 4 at 3.05 and 1 at 3.07 Å) [octahedron]", "Zr": "6 Sb (2 at 2.95 and 4 at 3.05 Å) [octahedron]", "Sb1": "2 Y at 3.03 Å and 4 Zr at 3.05 Å", "Sb2": "1 Zr at 2.95 Å and 5 Y (4 at 3.05 and 1 at 3.11 Å)", "Sb3": "6 Y (4 at 3.05, 1 at 3.07 and 1 at 3.10 Å) [octahedron]"}, "lowest_mixture_of_other_formulas": [{"formula": "YSb", "space_group": "Fm-3m", "share_of_atoms": 0.8, "formation_energy_eV_per_atom": -1.405, "structure_is_from": "the Materials Project"}, {"formula": "ZrSb", "space_group": "P2_13", "share_of_atoms": 0.2, "formation_energy_eV_per_atom": -0.836, "structure_is_from": "the Materials Project"}], "energy_above_that_mixture_meV_per_atom": 40}, "structure": {"cell": {"a": 4.315, "c": 30.496}, "sites": [["Y", "4e", 0, 0, 0.1986], ["Y", "4e", 0, 0, 0.4007], ["Zr", "2a", 0, 0, 0], ["Sb", "2b", 0, 0, 0.5], ["Sb", "4e", 0, 0, 0.0966], ["Sb", "4e", 0, 0, 0.3001]], "relaxed_in": "r²SCAN+rVV10", "before_relaxation": {"source": "a calculated one from the Alexandria database", "space_group": "I4/mmm", "cell": {"a": 4.336, "c": 30.636}, "sites": [["Y", "4e", 0, 0, 0.1984], ["Y", "4e", 0, 0, 0.4007], ["Zr", "2a", 0, 0, 0], ["Sb", "2b", 0, 0, 0.5], ["Sb", "4e", 0, 0, 0.0967], ["Sb", "4e", 0, 0, 0.3]]}}, "notes_on_the_results": {"notes": ["No lower state came from starting with parallel or opposed spins."], "on_the_method": {"known_error": "On compounds with a large volume per atom in our tests, it missed measured formation enthalpies by 0.06 eV per atom and volumes by 1.7% on average. Its competing phases and elements may have used any of our builds. Put on one zero, their energies agreed within 0.13 meV per atom in nine of ten, but about one magnetic run in fifty ended in another state."}}, "run_times": {"relaxation_and_ground_state": ["The learned potential PET-MAD, first guess at the structure, which DFT may not use (10 atoms): 16 s on 4 vCPUs (AMD EPYC).", "r²SCAN+rVV10 single point, 7 runs (10 atoms): from 9 s (128 k-points, light settings) to 34 s (128 k-points, spin-polarised, light settings) on 4 vCPUs, summing to 1.9 min.", "r²SCAN+rVV10 single point, 3 runs (20 atoms, spin-polarised, light settings): from 8 s to 16 s (both of those: 64 k-points) on 16 vCPUs (AMD EPYC), summing to 39 s.", "r²SCAN+rVV10 relaxation (10 atoms, 144 k-points, 4 steps): 6 s on 16 vCPUs (AMD EPYC).", "r²SCAN+rVV10 single point with band energies (10 atoms, 243 k-points, bands at 91 k-points): 9 s on 16 vCPUs (AMD EPYC).", "r²SCAN+rVV10 single point with density of states (10 atoms, 81 k-points, 648-point k-mesh for the density of states): 13 s on 16 vCPUs (AMD EPYC).", "r²SCAN+rVV10+SOC single point with density of states (10 atoms, 81 k-points, 648-point k-mesh for the density of states): 16 s on 16 vCPUs (AMD EPYC).", "Together these used 31 vCPU-minutes."]}}